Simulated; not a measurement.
{"formula": "Nb2VPd", "space_group": "P4/mmm", "property": "Bader charges", "method": {"name": "r²SCAN, with Bader's analysis of the density", "program": "our DFT code", "known_error": "In our tests on over 100 crystals, our DFT code's and VASP's mean charges of an element differed by 0.01 e in the median, and by about 0.3 e at most, in perchlorates, where our DFT code's match a calculation with all the electrons."}, "notes": ["A Bader charge is not an oxidation state: in a salt it's usually smaller, and in an alloy it also counts how the atoms share the space.", "Our own script averages the atoms' charges, and gives any maximum of the density on a bond between two like atoms of a non-metal or metalloid to those atoms.", "Electrons between the atoms, as in an electride, count as an atom's unless the density has a maximum there."], "structure": {"cell": {"a": 3.172, "c": 6.397}, "sites": [["Nb", "2g", 0, 0, 0.2309], ["V", "1c", 0.5, 0.5, 0], ["Pd", "1d", 0.5, 0.5, 0.5]], "relaxed_in": "r²SCAN", "starting_structure": "a calculated one from the Alexandria database"}, "values": {"mean_charges_e": {"Nb": 0.43, "V": 0.26, "Pd": -1.11}, "mean_basin_volumes_Å3": {"Nb": 16.3, "V": 12.3, "Pd": 19.4}}, "ground_state": {"method": "r²SCAN", "program": "our DFT code", "energy_above_hull_meV_per_atom": 83, "magnetic_order": "none"}, "run_times": {"this_property": ["Our DFT code, r²SCAN single point with Bader charges (4 atoms, 3,150 k-points): 16 s on 4 vCPUs (AMD EPYC)."]}}